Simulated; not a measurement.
{"formula": "BaH2", "space_group": "Pnma", "property": "relaxed structure and ground state", "method": {"name": "optB86b-vdW", "program": "VASP 6.6.1", "in_general": "The crystal is relaxed with density functional theory in VASP, a plane-wave PAW code, using optB86b-vdW, a nonlocal van der Waals functional, with spin. DFT starts from a learned potential's guess (PET-MAD or PET-OMat) where that lies near the starting structure, and from the starting structure too where the guess goes far. A few collinear magnetic orders are tried wherever a moment survives, and the relaxation keeps the starting symmetry unless such an order lowers it. All this is at 0 K, for perfectly ordered crystals, without zero-point energy, spin–orbit coupling or a Hubbard U. VASP gives the energies, forces and stresses, and our own optimiser moves the atoms and the cell, with the stress corrected for the finite cutoff."}, "values": {"volume_Å3_per_atom": 18.0, "density_g_per_cm3": 4.28, "formation_energy_eV_per_atom": -0.606, "band_gap_eV": 2.83, "least_direct_gap_eV": 3.39, "magnetic_order": "none"}, "structure": {"cell": {"a": 6.725, "b": 4.116, "c": 7.805}, "sites": [["Ba", "4c", 0.2401, 0.25, 0.1131], ["H", "4c", 0.3537, 0.25, 0.4288], ["H", "4c", 0.4721, 0.25, 0.8179]], "relaxed_in": "optB86b-vdW", "starting_structure": "a measured one from the Crystallography Open Database", "before_relaxation": {"space_group": "Pnma", "cell": {"a": 6.792, "b": 4.168, "c": 7.858}, "sites": [["Ba", "4c", 0.2397, 0.25, 0.1114], ["H", "4c", 0.354, 0.25, 0.4135], ["H", "4c", 0.457, 0.25, 0.826]]}}, "measured": ["Measured at an unlisted temperature: a = 6.792 Å, b = 4.168 Å and c = 7.858 Å (Zeitschrift für Kristallographie 209, 458, 1994; COD 8103886). The relaxed volume is 2.9% smaller. In the measured cell, the relaxed fractional coordinates put every atom but H within 0.02 Å of its measured place, and every H within 0.13 Å. A measured place of H is often rough, above all where it was found with X-rays, which hardly see H and put it too near the atom that it is bonded to."], "notes_on_the_results": {"notes": ["Relaxed BaH₂: space group Pnma, 12 atoms in the primitive cell, 18.00 Å³ per atom, 4.28 g/cm³", "Neighbours: Ba has 9 H at 2.58 to 2.97 Å. H1 has 4 Ba (1 at 2.58, 2 at 2.59 and 1 at 2.62 Å). H2 has 5 Ba (1 at 2.78, 2 at 2.88 and 2 at 2.97 Å). The shortest Ba–Ba distance is 3.98 Å.", "Formation energy: −0.606 eV per atom, from bcc Ba (space group Im-3m) and H₂ molecules.", "Magnetism: no moments survive from a start with parallel spins.", "Band gap (optB86b-vdW): 2.83 eV, indirect, from a point near k = (0.3, 0, 0) to a point near k = (0.4, 0.33, 0). The least direct gap is 3.39 eV, at a point near k = (0.4, 0.33, 0). Here k is in the reciprocal axes of the conventional cell."]}, "run_times": {"this_calculation": ["VASP, optB86b-vdW single point, 2 runs (12 atoms): 52 s (24 k-points, spin-polarised, light settings) and 63 s (90 k-points) on 16 vCPUs.", "The learned potential PET-OMat, finite-difference Hessian to precondition DFT's relaxation (12 atoms): 8 s on 4 vCPUs (Intel Xeon).", "VASP, optB86b-vdW relaxation (12 atoms, 24 k-points, 3 steps): 57 s on 16 vCPUs (AMD EPYC).", "VASP, optB86b-vdW single point with band energies (12 atoms, 54 k-points, bands at 137 k-points): 2.2 min on 16 vCPUs (AMD EPYC).", "Together these used 82 vCPU-minutes."]}}